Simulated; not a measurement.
{"formula": "Ta6NiRu", "space_group": "Pm-3", "property": "relaxed structure and formation energy", "method": {"name": "r²SCAN", "program": "dft", "known_error": "On alloys and other crystals with few anions or none in our tests, it missed measured formation enthalpies by 0.05 eV per atom and volumes by 1.5% on average. Its competing phases and elements may have used any of our builds. Put on one zero, their energies agreed within 0.13 meV per atom in nine of ten, but about one magnetic run in fifty ended in another state."}, "notes": ["A learned potential took the relaxation's first steps, and DFT finished it. No distortion of lower symmetry was looked for, except any that an order of spins or orbitals brings, so the crystal may be unstable against one.", "The values with spin–orbit coupling rest on a further run, with no atom moved. All the others leave it out.", "The hull is built from a list of measured and predicted phases of these elements, in the same method. Most of those were relaxed by a learned potential and then loosely by DFT, which in a few left the potential's cell as it was.", "In our tests the cohesive energies of 22 transition metals missed by 0.4 eV per atom on average, and a compound carries its elements' errors in proportion.", "The states at the Fermi level are averaged over about 0.1 eV.", "The formation energy is relative to bcc Ta, ferromagnetic fcc Ni and hcp Ru.", "Our list of phases has no other structure of this formula, so none was compared."], "values": {"formation_energy_eV_per_atom": -0.187, "energy_above_hull_meV_per_atom": 72, "cohesive_energy_eV_per_atom": 7.52, "band_gap_eV": 0.0, "states_at_fermi_level_per_eV_per_atom": 0.63, "unenhanced_sommerfeld_coefficient_mJ_per_K2_per_mol_of_atoms": 1.49, "density_g_per_cm3": 15.57, "volume_Å3_per_atom": 16.6, "magnetic_order": "none", "formation_energy_with_spin_orbit_eV_per_atom": -0.188, "band_gap_with_spin_orbit_eV": 0.0, "states_at_fermi_level_with_spin_orbit_per_eV_per_atom": 0.64, "dimensions_of_bonding": 3, "is_polar": false, "nearest_neighbours_Å": {"Ta–Ta": 2.55, "Ta–Ni": 2.85, "Ta–Ru": 2.85}, "neighbours": {"Ta": "10 Ta (1 at 2.55, 1 at 2.56 and 8 at 3.12 Å), 2 Ru at 2.85 Å and 2 Ni at 2.85 Å", "Ni": "12 Ta at 2.85 Å [icosahedron]", "Ru": "12 Ta at 2.85 Å [icosahedron]"}, "lowest_mixture_of_other_formulas": [{"formula": "Ta2Ni", "space_group": "I4/mcm", "share_of_atoms": 0.375, "formation_energy_eV_per_atom": -0.253, "structure_is_from": "the Materials Project"}, {"formula": "Ta5Ru", "space_group": "C2/m", "share_of_atoms": 0.375, "formation_energy_eV_per_atom": -0.229, "structure_is_from": "Alexandria"}, {"formula": "Ta3Ru", "space_group": "P4/mmm", "share_of_atoms": 0.25, "formation_energy_eV_per_atom": -0.313, "structure_is_from": "Alexandria"}], "energy_above_that_mixture_meV_per_atom": 72}, "structure": {"cell": {"a": 5.102}, "sites": [["Ta", "6f", 0.2505, 0, 0.5], ["Ni", "1a", 0, 0, 0], ["Ru", "1b", 0.5, 0.5, 0.5]], "relaxed_in": "r²SCAN", "before_relaxation": {"source": "a guess, made by putting other elements into a structure that a learned potential had relaxed, and scaling its cell", "space_group": "Pm-3", "cell": {"a": 5.135}, "sites": [["Ta", "6f", 0.2511, 0, 0.5], ["Ni", "1a", 0, 0, 0], ["Ru", "1b", 0.5, 0.5, 0.5]]}}, "notes_on_the_results": {"notes": ["No lower state came from starting with parallel or opposed spins."]}, "run_times": {"relaxation_and_ground_state": ["The learned potential PET-OMat, first guess at the structure, which DFT may not use (8 atoms): 10 s on 4 vCPUs (Intel Xeon).", "r²SCAN single point, 8 runs: from 6 s (8 atoms, 250 k-points, light settings) to 17 s (16 atoms, 5×5×5 k-mesh, spin-polarised, light settings) on 4 vCPUs, summing to 79 s.", "r²SCAN single point, 2 runs (16 atoms, 128 k-points, spin-polarised, light settings): 12 to 13 s each on 16 vCPUs (AMD EPYC).", "r²SCAN relaxation (8 atoms, 250 k-points, 5 steps): 12 s on 4 vCPUs (AMD EPYC).", "r²SCAN single point with band energies (8 atoms, 432 k-points, bands at 100 k-points): 20 s on 4 vCPUs (AMD EPYC).", "r²SCAN single point with density of states (8 atoms, 128 k-points, 1,024-point k-mesh for the density of states): 11 s on 4 vCPUs (AMD EPYC).", "r²SCAN+SOC single point with density of states (8 atoms, 128 k-points, 1,024-point k-mesh for the density of states): 13 s on 16 vCPUs (AMD EPYC).", "Together these used 19 vCPU-minutes."]}}